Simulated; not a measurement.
{"formula": "Ba2CoPtN", "space_group": "P4/mmm", "property": "orbital make-up of the electronic states", "method": {"name": "r²SCAN, with Löwdin's projections of the states", "program": "our DFT code", "known_error": "In our tests on 61 crystals, our DFT code and VASP agreed within 0.05 eV on a centre and 1 point on a share nine times in ten, but another choice of orbitals often changes a share by 10 to 60% of itself, and typically moves a centre by 0.1 eV, or by 0.3 for an early metal's d and 0.7 for a metal's p."}, "notes": ["Our DFT code projects the states on free atoms' orbitals, made orthogonal by Löwdin's method, and our own script averages over energy, so counts and shares are approximate.", "A shell's centre is the mean energy of the middle 80% of its filled states, over all its element's atoms, and its marks are the means around their 10% and 90% points. Its count includes its share of the bonds, so a formally empty shell has one too.", "What a shell has below the lowest energy that is counted, as in the 2s bands of N, O and F, is left out, so its count can be short.", "Energies are from the Fermi level, and states are counted down to −12 eV, or −17 for Ba 5p. A shell may have gaps between its marks, so its centre is a mean and needn't be a level. Weight in a distant band can pull a mark far out, and the centre too.", "Densities of states are of both spins, and are converged to about 5%, except beside narrow peaks and in dips. Those at the Fermi level are averaged over about 0.1 eV, so beside a steep edge they take in its tail.", "The rest of the states lies in shells that aren't named, such as most elements' outer s, or in no orbital, as between the atoms. Most metals' empty p shells aren't projected on, so their neighbours' counts and shares take in part of that weight.", "The empty d shell of Ba is projected on for the shares, and not for the counts.", "The d shell of Ba is wide enough to take in part of the neighbours' states, so its weight at the Fermi level can be too high.", "These states are calculated without spin–orbit coupling, which would split Ba 5p and Pt 5d.", "The remaining notes are on the crystal's structure and ground state.", "r²SCAN can give a metal moments that are too large, or that the real one lacks, and can choose the wrong order."], "caution": "The crystal's structure or ground state is in some doubt; see the notes after the results.", "values": {"filled_shells": {"Ba 5p": {"electrons_per_atom": 6.0, "centre_eV": -13.15, "lower_mark_eV": -14.1, "upper_mark_eV": -12.4}, "Co 3d": {"electrons_per_atom": 7.6, "centre_eV": -1.82, "lower_mark_eV": -4.4, "upper_mark_eV": -0.4}, "Pt 5d": {"electrons_per_atom": 9.5, "centre_eV": -1.9, "lower_mark_eV": -2.4, "upper_mark_eV": -1.3}, "N 2p": {"electrons_per_atom": 4.5, "centre_eV": -3.32, "lower_mark_eV": -5.5, "upper_mark_eV": -1.2}}, "states_at_the_fermi_level_per_eV_per_atom": 0.18, "mean_states_per_eV_per_atom_in_ranges_from_the_fermi_level": {"−1.5 to 0 eV": 0.85, "−0.3 to 0 eV": 0.51, "0 to 0.3 eV": 0.08, "0 to 1.5 eV": 0.31}, "shares_at_the_fermi_level_percent": {"Pt 5d": 33, "Co 3d": 31, "Ba 5d": 22, "the rest": 13}, "states_at_the_fermi_level_per_eV_per_atom_of_its_element": {"Ba 5d": 0.1, "Co 3d": 0.28, "Pt 5d": 0.3, "N 2p": 0.002}}, "structure": {"cell": {"a": 5.684, "c": 3.559}, "sites": [["Ba", "2e", 0, 0.5, 0.5], ["Co", "1a", 0, 0, 0], ["Pt", "1c", 0.5, 0.5, 0], ["N", "1b", 0, 0, 0.5]], "relaxed_in": "r²SCAN", "starting_structure": "a calculated one from the Alexandria database"}, "ground_state": {"method": "r²SCAN", "program": "our DFT code", "energy_above_hull_meV_per_atom": 81, "magnetic_order": "antiferromagnetic"}, "notes_on_the_results": {"notes": ["Within 1.5 eV of the Fermi level the density of states, per eV and atom and averaged over about 0.1 eV, is highest (2.92) at the lower end of that range. Within 1.5 eV of the Fermi level it is lowest (0.072) at +0.15 eV.", "The remaining notes are on the crystal's structure and ground state.", "The ground state's bands, in r²SCAN, touch or overlap only slightly, and that functional can close a real gap."]}, "run_times": {"this_property": ["Our DFT code, r²SCAN single point with density of states, 2 runs (10 atoms, 6×6×6 k-mesh, 1,452-point k-mesh for the density of states, spin-polarised): 31 to 32 s each on 16 vCPUs (AMD EPYC).", "Of these, the runs added for the analysis of the shells (methods run: r²SCAN) used 8.3 vCPU-minutes.", "Of these, the runs added for the analysis of the Fermi level (methods run: r²SCAN) used 8.5 vCPU-minutes.", "A calculation may also rest on runs that weren't added for it."]}}